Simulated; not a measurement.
{"formula": "Ca2SnO4", "space_group": "Pbam", "property": "core-level binding energy in X-ray photoemission", "of": {"line": "Ca 2p3/2"}, "method": {"name": "HSE06 without the valence electrons' spin–orbit coupling, with a core electron taken out of one atom in a supercell of 56 atoms, and the valence electrons relaxed (ΔSCF)", "program": "dft", "known_error": "In our tests without moments, this calculation in HSE06 missed 25 measured lines of B to Ti by 0.45 eV on average, mostly on the low side."}, "notes": ["The hole leaves the supercell charged. The DFT code adds 0.62 eV for its periodic images, with the electrons' permittivity of 3.6 to 3.8 that it gives in r²SCAN.", "Counted from the valence band's top, an energy tells as much of that top as of the atom's charge, and a spectrum that is counted from the Fermi level would lie higher.", "The energies are the calculation's own, with no measured line to set their scale. In the supercell, the DFT code's search for a lower state of the electrons was off. Satellites, vibrations and surfaces are left out.", "The remaining notes are on the crystal's structure and ground state.", "The gap in r²SCAN is typically 20 to 30% too narrow, by our tests."], "structure": {"cell": {"a": 5.743, "b": 9.717, "c": 3.266}, "sites": [["Ca", "4g", 0.0702, 0.3184, 0], ["Sn", "2b", 0, 0, 0.5], ["O", "4g", 0.2274, 0.0483, 0], ["O", "4h", 0.1357, 0.8073, 0.5]], "relaxed_in": "r²SCAN", "starting_structure": "a measured one from the Crystallography Open Database"}, "values": {"binding_energy_from_the_valence_band_top_eV": 342.19, "counted_from": "the valence band's top"}, "ground_state": {"method": "r²SCAN", "program": "dft", "energy_above_hull_meV_per_atom": 0, "magnetic_order": "none"}, "notes_on_the_results": {"notes": ["The same calculation in plain r²SCAN gives 345.37 eV. Part of that difference is the core's own, and alike in all of the element's crystals."]}, "run_times": {"this_property": ["HSE06 single point (14 atoms, 32 k-points): 13 s on 16 vCPUs (AMD EPYC).", "r²SCAN DFPT permittivity and Born charges with their ground state (14 atoms, 60 k-points, further k-points of its own for the field's response): 21 s on 16 vCPUs (Intel Xeon).", "pydefect, image-charge correction: 2 s on 4 vCPUs (AMD EPYC).", "HSE06 ΔSCF core-level binding energy from a ground state and a spin-polarised core-hole run (56 atoms, 8 k-points): 20 min on 16 vCPUs (AMD EPYC).", "r²SCAN single point (14 atoms, 32 k-points): 8 s on 4 vCPUs (AMD EPYC).", "r²SCAN ΔSCF core-level binding energy from a ground state and a spin-polarised core-hole run (56 atoms, 8 k-points): 42 s on 16 vCPUs (Intel Xeon).", "Together these used 5.7 vCPU-hours."]}}